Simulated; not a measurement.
{"series": "Lone atoms going under NiAl(110)", "what_changes": "the guest", "about": "These values are gathered from the members' own records, and the series may have further members that aren't given here. A pair of members is compared in the methods that have both. The methods disagree on it if two put it in opposite orders, each by more than any stated margin, and it's otherwise too close to tell if one is within that margin. Signs are counted likewise. A percentage is null where the mean size is within the margin. Agreement between methods doesn't show that they're right.", "quantities": [{"quantity": "the shallow state's energy over that on the face, in eV", "methods_and_checks": ["Plane-wave PAW DFT in VASP 6.6.1, with its usual datasets at 450 eV. rev-vdW-DF2 made the structures, from the proposals of the learned potential PET-MAD. RPBE, BEEF-vdW and r²SCAN+rVV10 are single points on those, with all lengths scaled to each one's own lattice. The face is an ideal one, in a small cell with no other defect, and energies are electronic unless they say otherwise. The shallow zone is the first 2 to 3 Å under the face, and the deep one the next as many. The values are for one atom going under, while any others stay on the face. Our check against measurements, mostly quoted ones, had only lone atoms in pure metals, with no halogen and only two on a lattice site. It added the interstitials' zero-point energies. For the deepest H's energy against the enthalpy of solution in the bulk, in 14 cases (H), rev-vdW-DF2 was off by a mean 0.11 eV (24% of their mean size), and by 21% in the changes between them, which met our mark. The first figure is 42% in RPBE, 52% in BEEF-vdW and 23% in r²SCAN+rVV10. For the face's state against the deepest, beside the enthalpy of segregation, in 15 cases (C, S, Si and H), rev-vdW-DF2 was off by a mean 0.29 eV (23% of their mean size), and by 56% in the changes between them, which missed our mark. The first figure is 25% in RPBE, 25% in BEEF-vdW and 30% in r²SCAN+rVV10. Those on a lattice site were off by 0.70 eV (50%) and 0.75 eV (79%), against measurements that we had marked beforehand as weak. For the barriers against measured ones, most of which are of diffusion in the bulk and were set beside the inner hop's, in 15 cases (C, H, N and O), rev-vdW-DF2 was off by a mean 0.24 eV (18% of their mean size), and by 34% in the changes between them, which missed our mark. The first figure is 17% in RPBE, 19% in BEEF-vdW and 19% in r²SCAN+rVV10."], "members": [{"member": "H", "rev-vdW-DF2": 0.91, "RPBE": 0.92, "BEEF-vdW": 0.96, "r²SCAN+rVV10": 1.04}, {"member": "B", "note": "The deep state has a whole plane of the film shifted sideways by 0.4 Å, so its energy may depend on the slab's size.", "rev-vdW-DF2": 0.64, "RPBE": 0.73, "BEEF-vdW": 0.69, "r²SCAN+rVV10": 0.84}, {"member": "C", "note": "The deep state has a whole plane of the film shifted sideways by 0.3 Å, so its energy may depend on the slab's size. The top before the deep state has a whole plane of the film shifted sideways by 0.3 Å, so its energy may depend on the slab's size.", "rev-vdW-DF2": 0.85, "RPBE": 0.94, "BEEF-vdW": 0.91, "r²SCAN+rVV10": 1.03}, {"member": "N", "rev-vdW-DF2": 0.93, "RPBE": 1.03, "BEEF-vdW": 0.97, "r²SCAN+rVV10": 1.07}, {"member": "F", "note": "The state on the face has an imaginary mode, of 102i cm⁻¹, so a lower structure may lie near.", "rev-vdW-DF2": 3.2, "RPBE": 3.48, "BEEF-vdW": 3.4, "r²SCAN+rVV10": 3.46}], "agreement": {"margin": 0.05, "all methods": {"on_each_member's_sign": {"agree": 5, "disagree": 0}, "on_each_pair's_order": {"agree": 7, "disagree": 0, "too_close_to_tell": 3}}, "RPBE against rev-vdW-DF2": {"on_each_member's_sign": {"agree": 5, "disagree": 0}, "on_each_pair's_order": {"agree": 8, "disagree": 0, "too_close_to_tell": 2}, "mean_difference": 0.114, "mean_absolute_difference_as_percent_of_the_mean_size": 8.7, "mean_absolute_difference_in_changes_between_members_as_percent_of_their_mean_size": 10.6}, "BEEF-vdW against rev-vdW-DF2": {"on_each_member's_sign": {"agree": 5, "disagree": 0}, "on_each_pair's_order": {"agree": 8, "disagree": 0, "too_close_to_tell": 2}, "mean_difference": 0.08, "mean_absolute_difference_as_percent_of_the_mean_size": 6.1, "mean_absolute_difference_in_changes_between_members_as_percent_of_their_mean_size": 6.3}, "r²SCAN+rVV10 against rev-vdW-DF2": {"on_each_member's_sign": {"agree": 5, "disagree": 0}, "on_each_pair's_order": {"agree": 7, "disagree": 0, "too_close_to_tell": 3}, "mean_difference": 0.182, "mean_absolute_difference_as_percent_of_the_mean_size": 13.9, "mean_absolute_difference_in_changes_between_members_as_percent_of_their_mean_size": 6.2}}}, {"quantity": "the deep state's energy over that on the face, in eV", "methods_and_checks": ["Plane-wave PAW DFT in VASP 6.6.1, with its usual datasets at 450 eV. rev-vdW-DF2 made the structures, from the proposals of the learned potential PET-MAD. RPBE, BEEF-vdW and r²SCAN+rVV10 are single points on those, with all lengths scaled to each one's own lattice. The face is an ideal one, in a small cell with no other defect, and energies are electronic unless they say otherwise. The shallow zone is the first 2 to 3 Å under the face, and the deep one the next as many. The values are for one atom going under, while any others stay on the face. Our check against measurements, mostly quoted ones, had only lone atoms in pure metals, with no halogen and only two on a lattice site. It added the interstitials' zero-point energies. For the deepest H's energy against the enthalpy of solution in the bulk, in 14 cases (H), rev-vdW-DF2 was off by a mean 0.11 eV (24% of their mean size), and by 21% in the changes between them, which met our mark. The first figure is 42% in RPBE, 52% in BEEF-vdW and 23% in r²SCAN+rVV10. For the face's state against the deepest, beside the enthalpy of segregation, in 15 cases (C, S, Si and H), rev-vdW-DF2 was off by a mean 0.29 eV (23% of their mean size), and by 56% in the changes between them, which missed our mark. The first figure is 25% in RPBE, 25% in BEEF-vdW and 30% in r²SCAN+rVV10. Those on a lattice site were off by 0.70 eV (50%) and 0.75 eV (79%), against measurements that we had marked beforehand as weak. For the barriers against measured ones, most of which are of diffusion in the bulk and were set beside the inner hop's, in 15 cases (C, H, N and O), rev-vdW-DF2 was off by a mean 0.24 eV (18% of their mean size), and by 34% in the changes between them, which missed our mark. The first figure is 17% in RPBE, 19% in BEEF-vdW and 19% in r²SCAN+rVV10."], "members": [{"member": "H", "rev-vdW-DF2": 1.11, "RPBE": 1.1, "BEEF-vdW": 1.16, "r²SCAN+rVV10": 1.24}, {"member": "B", "note": "The deep state has a whole plane of the film shifted sideways by 0.4 Å, so its energy may depend on the slab's size.", "rev-vdW-DF2": 1.58, "RPBE": 1.57, "BEEF-vdW": 1.56, "r²SCAN+rVV10": 1.89}, {"member": "C", "note": "The deep state has a whole plane of the film shifted sideways by 0.3 Å, so its energy may depend on the slab's size. The top before the deep state has a whole plane of the film shifted sideways by 0.3 Å, so its energy may depend on the slab's size.", "rev-vdW-DF2": 1.67, "RPBE": 1.7, "BEEF-vdW": 1.69, "r²SCAN+rVV10": 1.98}, {"member": "N", "rev-vdW-DF2": 1.48, "RPBE": 1.58, "BEEF-vdW": 1.57, "r²SCAN+rVV10": 1.73}, {"member": "F", "note": "The state on the face has an imaginary mode, of 102i cm⁻¹, so a lower structure may lie near.", "rev-vdW-DF2": 3.38, "RPBE": 3.67, "BEEF-vdW": 3.64, "r²SCAN+rVV10": 3.65}, {"member": "Si", "note": "The deep state isn't the lowest that was found. A structure with one of the film's atoms moved by over 1.5 Å lies 1.70 eV lower, in rev-vdW-DF2 on the structures' mesh, and such structures weren't sought for themselves.", "rev-vdW-DF2": 3.88, "RPBE": 3.67, "BEEF-vdW": 3.81, "r²SCAN+rVV10": 4.37}, {"member": "Cl", "rev-vdW-DF2": 6.57, "RPBE": 6.62, "BEEF-vdW": 6.76, "r²SCAN+rVV10": 7.41}], "agreement": {"margin": 0.05, "all methods": {"on_each_member's_sign": {"agree": 7, "disagree": 0}, "on_each_pair's_order": {"agree": 19, "disagree": 0, "too_close_to_tell": 2}}, "RPBE against rev-vdW-DF2": {"on_each_member's_sign": {"agree": 7, "disagree": 0}, "on_each_pair's_order": {"agree": 19, "disagree": 0, "too_close_to_tell": 2}, "mean_difference": 0.0343, "mean_absolute_difference_as_percent_of_the_mean_size": 3.6, "mean_absolute_difference_in_changes_between_members_as_percent_of_their_mean_size": 7.7}, "BEEF-vdW against rev-vdW-DF2": {"on_each_member's_sign": {"agree": 7, "disagree": 0}, "on_each_pair's_order": {"agree": 20, "disagree": 0, "too_close_to_tell": 1}, "mean_difference": 0.0743, "mean_absolute_difference_as_percent_of_the_mean_size": 3.6, "mean_absolute_difference_in_changes_between_members_as_percent_of_their_mean_size": 6.4}, "r²SCAN+rVV10 against rev-vdW-DF2": {"on_each_member's_sign": {"agree": 7, "disagree": 0}, "on_each_pair's_order": {"agree": 21, "disagree": 0}, "mean_difference": 0.371, "mean_absolute_difference_as_percent_of_the_mean_size": 13.2, "mean_absolute_difference_in_changes_between_members_as_percent_of_their_mean_size": 11.5}}}, {"quantity": "the barrier from the face to the shallow state, in eV", "methods_and_checks": ["Plane-wave PAW DFT in VASP 6.6.1, with its usual datasets at 450 eV. rev-vdW-DF2 made the structures, from the proposals of the learned potential PET-MAD. RPBE, BEEF-vdW and r²SCAN+rVV10 are single points on those, with all lengths scaled to each one's own lattice. The face is an ideal one, in a small cell with no other defect, and energies are electronic unless they say otherwise. The shallow zone is the first 2 to 3 Å under the face, and the deep one the next as many. The values are for one atom going under, while any others stay on the face. Our check against measurements, mostly quoted ones, had only lone atoms in pure metals, with no halogen and only two on a lattice site. It added the interstitials' zero-point energies. For the deepest H's energy against the enthalpy of solution in the bulk, in 14 cases (H), rev-vdW-DF2 was off by a mean 0.11 eV (24% of their mean size), and by 21% in the changes between them, which met our mark. The first figure is 42% in RPBE, 52% in BEEF-vdW and 23% in r²SCAN+rVV10. For the face's state against the deepest, beside the enthalpy of segregation, in 15 cases (C, S, Si and H), rev-vdW-DF2 was off by a mean 0.29 eV (23% of their mean size), and by 56% in the changes between them, which missed our mark. The first figure is 25% in RPBE, 25% in BEEF-vdW and 30% in r²SCAN+rVV10. Those on a lattice site were off by 0.70 eV (50%) and 0.75 eV (79%), against measurements that we had marked beforehand as weak. For the barriers against measured ones, most of which are of diffusion in the bulk and were set beside the inner hop's, in 15 cases (C, H, N and O), rev-vdW-DF2 was off by a mean 0.24 eV (18% of their mean size), and by 34% in the changes between them, which missed our mark. The first figure is 17% in RPBE, 19% in BEEF-vdW and 19% in r²SCAN+rVV10."], "members": [{"member": "H", "rev-vdW-DF2": 1.24, "RPBE": 1.25, "BEEF-vdW": 1.27, "r²SCAN+rVV10": 1.4}, {"member": "B", "note": "The deep state has a whole plane of the film shifted sideways by 0.4 Å, so its energy may depend on the slab's size.", "rev-vdW-DF2": 0.79, "RPBE": 0.82, "BEEF-vdW": 0.81, "r²SCAN+rVV10": 0.97}, {"member": "C", "note": "The deep state has a whole plane of the film shifted sideways by 0.3 Å, so its energy may depend on the slab's size. The top before the deep state has a whole plane of the film shifted sideways by 0.3 Å, so its energy may depend on the slab's size.", "rev-vdW-DF2": 0.91, "RPBE": 0.97, "BEEF-vdW": 0.95, "r²SCAN+rVV10": 1.07}], "agreement": {"margin": 0.05, "all methods": {"on_each_member's_sign": {"agree": 3, "disagree": 0}, "on_each_pair's_order": {"agree": 3, "disagree": 0}}, "RPBE against rev-vdW-DF2": {"on_each_member's_sign": {"agree": 3, "disagree": 0}, "on_each_pair's_order": {"agree": 3, "disagree": 0}, "mean_difference": 0.0333, "mean_absolute_difference_as_percent_of_the_mean_size": 3.4, "mean_absolute_difference_in_changes_between_members_as_percent_of_their_mean_size": 11.1}, "BEEF-vdW against rev-vdW-DF2": {"on_each_member's_sign": {"agree": 3, "disagree": 0}, "on_each_pair's_order": {"agree": 3, "disagree": 0}, "mean_difference": 0.03, "mean_absolute_difference_as_percent_of_the_mean_size": 3.1, "mean_absolute_difference_in_changes_between_members_as_percent_of_their_mean_size": 4.4}, "r²SCAN+rVV10 against rev-vdW-DF2": {"on_each_member's_sign": {"agree": 3, "disagree": 0}, "on_each_pair's_order": {"agree": 3, "disagree": 0}, "mean_difference": 0.167, "mean_absolute_difference_as_percent_of_the_mean_size": 17.0, "mean_absolute_difference_in_changes_between_members_as_percent_of_their_mean_size": 4.4}}}, {"quantity": "the barrier from the shallow state to the deep state, in eV", "methods_and_checks": ["Plane-wave PAW DFT in VASP 6.6.1, with its usual datasets at 450 eV. rev-vdW-DF2 made the structures, from the proposals of the learned potential PET-MAD. RPBE, BEEF-vdW and r²SCAN+rVV10 are single points on those, with all lengths scaled to each one's own lattice. The face is an ideal one, in a small cell with no other defect, and energies are electronic unless they say otherwise. The shallow zone is the first 2 to 3 Å under the face, and the deep one the next as many. The values are for one atom going under, while any others stay on the face. Our check against measurements, mostly quoted ones, had only lone atoms in pure metals, with no halogen and only two on a lattice site. It added the interstitials' zero-point energies. For the deepest H's energy against the enthalpy of solution in the bulk, in 14 cases (H), rev-vdW-DF2 was off by a mean 0.11 eV (24% of their mean size), and by 21% in the changes between them, which met our mark. The first figure is 42% in RPBE, 52% in BEEF-vdW and 23% in r²SCAN+rVV10. For the face's state against the deepest, beside the enthalpy of segregation, in 15 cases (C, S, Si and H), rev-vdW-DF2 was off by a mean 0.29 eV (23% of their mean size), and by 56% in the changes between them, which missed our mark. The first figure is 25% in RPBE, 25% in BEEF-vdW and 30% in r²SCAN+rVV10. Those on a lattice site were off by 0.70 eV (50%) and 0.75 eV (79%), against measurements that we had marked beforehand as weak. For the barriers against measured ones, most of which are of diffusion in the bulk and were set beside the inner hop's, in 15 cases (C, H, N and O), rev-vdW-DF2 was off by a mean 0.24 eV (18% of their mean size), and by 34% in the changes between them, which missed our mark. The first figure is 17% in RPBE, 19% in BEEF-vdW and 19% in r²SCAN+rVV10."], "members": [{"member": "H", "rev-vdW-DF2": 0.61, "RPBE": 0.58, "BEEF-vdW": 0.56, "r²SCAN+rVV10": 0.64}, {"member": "B", "note": "The deep state has a whole plane of the film shifted sideways by 0.4 Å, so its energy may depend on the slab's size.", "rev-vdW-DF2": 1.02, "RPBE": 0.92, "BEEF-vdW": 0.94, "r²SCAN+rVV10": 1.11}, {"member": "C", "note": "The deep state has a whole plane of the film shifted sideways by 0.3 Å, so its energy may depend on the slab's size. The top before the deep state has a whole plane of the film shifted sideways by 0.3 Å, so its energy may depend on the slab's size.", "rev-vdW-DF2": 0.92, "RPBE": 0.88, "BEEF-vdW": 0.89, "r²SCAN+rVV10": 1.05}, {"member": "N", "rev-vdW-DF2": 0.99, "RPBE": 0.92, "BEEF-vdW": 0.98, "r²SCAN+rVV10": 1.17}, {"member": "F", "note": "The state on the face has an imaginary mode, of 102i cm⁻¹, so a lower structure may lie near.", "rev-vdW-DF2": 0.4, "RPBE": 0.41, "BEEF-vdW": 0.47, "r²SCAN+rVV10": 0.44}], "agreement": {"margin": 0.05, "all methods": {"on_each_member's_sign": {"agree": 5, "disagree": 0}, "on_each_pair's_order": {"agree": 7, "disagree": 0, "too_close_to_tell": 3}}, "RPBE against rev-vdW-DF2": {"on_each_member's_sign": {"agree": 5, "disagree": 0}, "on_each_pair's_order": {"agree": 7, "disagree": 0, "too_close_to_tell": 3}, "mean_difference": -0.046, "mean_absolute_difference_as_percent_of_the_mean_size": 6.3, "mean_absolute_difference_in_changes_between_members_as_percent_of_their_mean_size": 16.0}, "BEEF-vdW against rev-vdW-DF2": {"on_each_member's_sign": {"agree": 5, "disagree": 0}, "on_each_pair's_order": {"agree": 8, "disagree": 0, "too_close_to_tell": 2}, "mean_difference": -0.02, "mean_absolute_difference_as_percent_of_the_mean_size": 6.1, "mean_absolute_difference_in_changes_between_members_as_percent_of_their_mean_size": 21.0}, "r²SCAN+rVV10 against rev-vdW-DF2": {"on_each_member's_sign": {"agree": 5, "disagree": 0}, "on_each_pair's_order": {"agree": 9, "disagree": 0, "too_close_to_tell": 1}, "mean_difference": 0.094, "mean_absolute_difference_as_percent_of_the_mean_size": 11.9, "mean_absolute_difference_in_changes_between_members_as_percent_of_their_mean_size": 24.1}}}, {"quantity": "the barrier from the face to the deep state, in eV", "methods_and_checks": ["Plane-wave PAW DFT in VASP 6.6.1, with its usual datasets at 450 eV. rev-vdW-DF2 made the structures, from the proposals of the learned potential PET-MAD. RPBE, BEEF-vdW and r²SCAN+rVV10 are single points on those, with all lengths scaled to each one's own lattice. The face is an ideal one, in a small cell with no other defect, and energies are electronic unless they say otherwise. The shallow zone is the first 2 to 3 Å under the face, and the deep one the next as many. The values are for one atom going under, while any others stay on the face. Our check against measurements, mostly quoted ones, had only lone atoms in pure metals, with no halogen and only two on a lattice site. It added the interstitials' zero-point energies. For the deepest H's energy against the enthalpy of solution in the bulk, in 14 cases (H), rev-vdW-DF2 was off by a mean 0.11 eV (24% of their mean size), and by 21% in the changes between them, which met our mark. The first figure is 42% in RPBE, 52% in BEEF-vdW and 23% in r²SCAN+rVV10. For the face's state against the deepest, beside the enthalpy of segregation, in 15 cases (C, S, Si and H), rev-vdW-DF2 was off by a mean 0.29 eV (23% of their mean size), and by 56% in the changes between them, which missed our mark. The first figure is 25% in RPBE, 25% in BEEF-vdW and 30% in r²SCAN+rVV10. Those on a lattice site were off by 0.70 eV (50%) and 0.75 eV (79%), against measurements that we had marked beforehand as weak. For the barriers against measured ones, most of which are of diffusion in the bulk and were set beside the inner hop's, in 15 cases (C, H, N and O), rev-vdW-DF2 was off by a mean 0.24 eV (18% of their mean size), and by 34% in the changes between them, which missed our mark. The first figure is 17% in RPBE, 19% in BEEF-vdW and 19% in r²SCAN+rVV10."], "members": [{"member": "Si", "note": "The deep state isn't the lowest that was found. A structure with one of the film's atoms moved by over 1.5 Å lies 1.70 eV lower, in rev-vdW-DF2 on the structures' mesh, and such structures weren't sought for themselves.", "rev-vdW-DF2": 3.96, "RPBE": 3.73, "BEEF-vdW": 3.88, "r²SCAN+rVV10": 4.44}, {"member": "Cl", "rev-vdW-DF2": 6.66, "RPBE": 6.71, "BEEF-vdW": 6.8, "r²SCAN+rVV10": 7.55}], "agreement": {"margin": 0.05, "all methods": {"on_each_member's_sign": {"agree": 2, "disagree": 0}, "on_each_pair's_order": {"agree": 1, "disagree": 0}}, "RPBE against rev-vdW-DF2": {"on_each_member's_sign": {"agree": 2, "disagree": 0}, "on_each_pair's_order": {"agree": 1, "disagree": 0}, "mean_difference": -0.09, "mean_absolute_difference_as_percent_of_the_mean_size": 2.6, "mean_absolute_difference_in_changes_between_members_as_percent_of_their_mean_size": 10.4}, "BEEF-vdW against rev-vdW-DF2": {"on_each_member's_sign": {"agree": 2, "disagree": 0}, "on_each_pair's_order": {"agree": 1, "disagree": 0}, "mean_difference": 0.03, "mean_absolute_difference_as_percent_of_the_mean_size": 2.1, "mean_absolute_difference_in_changes_between_members_as_percent_of_their_mean_size": 8.1}, "r²SCAN+rVV10 against rev-vdW-DF2": {"on_each_member's_sign": {"agree": 2, "disagree": 0}, "on_each_pair's_order": {"agree": 1, "disagree": 0}, "mean_difference": 0.685, "mean_absolute_difference_as_percent_of_the_mean_size": 12.9, "mean_absolute_difference_in_changes_between_members_as_percent_of_their_mean_size": 15.2}}}]}